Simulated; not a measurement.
{"formula": "Zr4Ge3Si", "space_group": "Pm", "property": "electric field gradients and quadrupole couplings", "method": {"name": "r²SCAN", "program": "dft", "known_error": "In our tests on 74 crystals, 83 quadrupole couplings of various elements lay typically 10% from the measured ones, and within 25% four times in five, though small ones can be far off."}, "notes": ["The gradients are for atoms at rest. Vzz is the tensor's principal value of largest size. A coupling is the size of eQVzz/h, for the isotope's tabulated quadrupole moment Q (Stone, IAEA, INDC(NDS)-0833, 2021). A site's number counts its element's sites in the structure's order."], "caution": "Some of these results are doubtful; see the notes after them.", "structure": {"cell": {"a": 5.386, "b": 3.877, "c": 7.089, "beta": 90.18}, "sites": [["Zr", "1a", 0, 0, 0], ["Zr", "1a", 0.2386, 0, 0.5112], ["Zr", "1b", 0.4924, 0.5, 0.8562], ["Zr", "1b", 0.7383, 0.5, 0.3608], ["Ge", "1a", 0.5216, 0, 0.1338], ["Ge", "1a", 0.7253, 0, 0.6378], ["Ge", "1b", 0.2157, 0.5, 0.2307], ["Si", "1b", 0.0124, 0.5, 0.7276]], "relaxed_in": "r²SCAN", "starting_structure": "a calculated one from the Open Quantum Materials Database"}, "values": {"sites": {"Zr1": {"Vzz_1e21_V_per_m2": -1.68, "asymmetry": 0.86, "isotope": "91Zr", "quadrupole_coupling_size_MHz": 7.15, "highest_NQR_line_MHz": 1.93}, "Zr2": {"Vzz_1e21_V_per_m2": 1.34, "asymmetry": 0.75, "isotope": "91Zr", "quadrupole_coupling_size_MHz": 5.71, "highest_NQR_line_MHz": 1.57}, "Zr3": {"Vzz_1e21_V_per_m2": -2.65, "asymmetry": 0.41, "isotope": "91Zr", "quadrupole_coupling_size_MHz": 11.3, "highest_NQR_line_MHz": 3.28}, "Zr4": {"Vzz_1e21_V_per_m2": -1.21, "asymmetry": 0.1, "isotope": "91Zr", "quadrupole_coupling_size_MHz": 5.15, "highest_NQR_line_MHz": 1.54}, "Ge1": {"Vzz_1e21_V_per_m2": -7.09, "asymmetry": 0.67, "Vzz_axis": "at 83° to its shortest bond (to Ge)", "isotope": "73Ge", "quadrupole_coupling_size_MHz": 33.6, "highest_NQR_line_MHz": 5.4}, "Ge2": {"Vzz_1e21_V_per_m2": -5.87, "asymmetry": 0.15, "Vzz_axis": "at 85° to its shortest bond (to Si)", "isotope": "73Ge", "quadrupole_coupling_size_MHz": 27.8, "highest_NQR_line_MHz": 4.63}, "Ge3": {"Vzz_1e21_V_per_m2": -6.56, "asymmetry": 0.56, "Vzz_axis": "at 84° to its shortest bond (to Ge)", "isotope": "73Ge", "quadrupole_coupling_size_MHz": 31.1, "highest_NQR_line_MHz": 5.05}, "Si": {"Vzz_1e21_V_per_m2": -2.55, "asymmetry": 0.31}}}, "ground_state": {"method": "r²SCAN", "program": "dft", "energy_above_hull_meV_per_atom": 5, "magnetic_order": "none"}, "notes_on_the_results": {"notes": ["By Löwdin's projections, Ge1's p orbital along the axis of Vzz holds 1.11 electrons, and the two across it 0.96 each on average; Ge2's p orbital along the axis of Vzz holds 1.11 electrons, and the two across it 0.98 each on average; Ge3's p orbital along the axis of Vzz holds 1.10 electrons, and the two across it 0.96 each on average. These counts move charge from anions to cations, so they compare only between sites with like neighbours, and to about 0.03 electron. In our tests an imbalance of under 0.2 electron followed the gradient poorly.", "At Zr1, Zr2, Zr3, Zr4 and Si, a coarser mesh of k-points may change the gradient by up to a quarter, or by 0.04 × 10²¹ V/m² where it is small.", "Where the asymmetry is near 1, Vzz's sign and axis say little."]}, "run_times": {"this_property": ["r²SCAN single point with electric field gradients, 2 runs (8 atoms): 25 s (1,274 k-points) and 48 s (2,640 k-points) on 16 vCPUs (AMD EPYC).", "r²SCAN single point (8 atoms, 630 k-points): 18 s on 16 vCPUs (AMD EPYC).", "Together these used 24 vCPU-minutes."]}}